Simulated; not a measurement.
{"formula": "Y2MnNi3Ga4", "space_group": "P-4m2", "property": "relaxed structure and formation energy", "method": {"name": "r²SCAN", "program": "dft", "known_error": "On magnetic metals in our tests, it missed measured formation enthalpies by 0.08 eV per atom and volumes by 2% on average. Its competing phases and elements may have used any of our builds. Put on one zero, their energies agreed within 0.13 meV per atom in nine of ten, but about one magnetic run in fifty ended in another state."}, "notes": ["A learned potential took the relaxation's first steps, and DFT finished it. No distortion of lower symmetry was looked for, except any that an order of spins or orbitals brings, so the crystal may be unstable against one.", "The hull is built from a list of measured and predicted phases of these elements, in the same method. Most of those were relaxed by a learned potential and then loosely by DFT, which in a few left the potential's cell as it was.", "In our tests the cohesive energies of 22 transition metals missed by 0.4 eV per atom on average, and a compound carries its elements' errors in proportion.", "The states at the Fermi level are averaged over about 0.1 eV.", "A label such as Ni1 counts that element's sites, in the structure's order.", "Our list of phases has no other structure of this formula, so none was compared.", "r²SCAN can give a metal moments that are too large, or that the real one lacks, and can choose the wrong order."], "structure": {"cell": {"a": 3.996, "c": 10.364}, "sites": [["Y", "2g", 0, 0.5, 0.2609], ["Mn", "1a", 0, 0, 0], ["Ni", "1b", 0.5, 0.5, 0], ["Ni", "2g", 0, 0.5, 0.6287], ["Ga", "1c", 0.5, 0.5, 0.5], ["Ga", "1d", 0, 0, 0.5], ["Ga", "2g", 0, 0.5, 0.855]], "relaxed_in": "r²SCAN", "before_relaxation": {"source": "a calculated one from the Alexandria database", "space_group": "P-4m2", "cell": {"a": 3.973, "c": 10.6}, "sites": [["Y", "2g", 0, 0.5, 0.2565], ["Mn", "1a", 0, 0, 0], ["Ni", "1b", 0.5, 0.5, 0], ["Ni", "2g", 0, 0.5, 0.634], ["Ga", "1c", 0.5, 0.5, 0.5], ["Ga", "1d", 0, 0, 0.5], ["Ga", "2g", 0, 0.5, 0.8594]]}}, "values": {"formation_energy_eV_per_atom": -0.561, "energy_above_hull_meV_per_atom": 64, "cohesive_energy_eV_per_atom": 4.24, "band_gap_eV": 0.0, "states_at_fermi_level_per_eV_per_atom": 0.61, "unenhanced_sommerfeld_coefficient_mJ_per_K2_per_mol_of_atoms": 1.45, "density_g_per_cm3": 6.9, "volume_Å3_per_atom": 16.55, "magnetic_order": "antiferromagnetic", "kind_of_order_is_decided_in_this_method": true, "net_moment_μB_per_formula_unit": 0.0, "dimensions_of_bonding": 3, "is_polar": false, "nearest_neighbours_Å": {"Ni–Ga": 2.35, "Mn–Ga": 2.5, "Y–Ni": 3.05}, "neighbours": {"Y": "6 Ni (4 at 3.05 and 2 at 3.36 Å), 8 Ga (4 at 3.07 and 4 at 3.18 Å) and 2 Mn at 3.36 Å", "Mn": "4 Ga at 2.50 Å, 4 Ni at 2.83 Å and 4 Y at 3.36 Å [distorted cuboctahedron]", "Ni1": "4 Ga at 2.50 Å, 4 Mn at 2.83 Å and 4 Y at 3.36 Å [distorted cuboctahedron]", "Ni2": "5 Ga (1 at 2.35 and 4 at 2.40 Å) and 4 Y at 3.05 Å", "Ga1 and Ga2": "4 Ni at 2.40 Å, 4 Ga at 2.83 Å and 4 Y at 3.18 Å [distorted cuboctahedron]", "Ga3": "3 Ni (1 at 2.35 and 2 at 2.50 Å), 2 Mn at 2.50 Å and 4 Y at 3.07 Å"}, "shortest_distances_of_other_pairs_Å": {"Ni–Ni": 3.89, "Y–Y": 4.0, "Mn–Mn": 4.0}, "lowest_mixture_of_other_formulas": [{"formula": "YNiGa2", "space_group": "Cmmm", "share_of_atoms": 0.8, "formation_energy_eV_per_atom": -0.708, "structure_is_by_analogy": true}, {"formula": "MnNi", "space_group": "Pm-3m", "share_of_atoms": 0.2, "formation_energy_eV_per_atom": -0.292, "structure_is_from": "the Materials Project"}], "energy_above_that_mixture_meV_per_atom": 64}, "notes_on_the_results": {"notes": ["The formation energy is relative to hcp Y (ferromagnetic in r²SCAN, unlike the real metal; the moments lower that metal by about 40 meV per Y atom), antiferromagnetic δ-Mn (lower in r²SCAN than its usual form), ferromagnetic fcc Ni and α-Ga.", "The YNiGa₂ in the mixture lies 14 meV per atom below a measured form, which is in space group Cmcm (COD 1523101)."]}, "run_times": {"relaxation_and_ground_state": ["The learned potential PET-OMat, first guess at the structure, which DFT may not use (10 atoms): 8 s on 4 vCPUs (AMD EPYC).", "r²SCAN single point, 2 runs (10 atoms, spin-polarised): 21 s (64 k-points) and 24 s (256 k-points, light settings) on 4 vCPUs (AMD EPYC).", "r²SCAN single point, 8 runs (spin-polarised): from 15 s (20 atoms, 128 k-points, light settings) to 75 s (20 atoms, 280 k-points) on 16 vCPUs (AMD EPYC), summing to 3.7 min.", "r²SCAN relaxation, 2 runs (spin-polarised): 16 s (10 atoms, 256 k-points, 5 steps) and 45 s (20 atoms, 120 k-points, 4 steps) on 16 vCPUs (AMD EPYC).", "r²SCAN single point with band energies (20 atoms, 280 k-points, bands at 156 k-points, spin-polarised): 1.9 min on 16 vCPUs (AMD EPYC).", "Together these used 1.8 vCPU-hours."]}}